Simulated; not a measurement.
{"material": "amorphous Al₆₈B₁₇Ca₁₅ oxide", "family": "silicate glasses and oxynitrides", "design": {"base": "Al", "second": "Ca", "second_percent": 15, "third": "B", "third_percent": 17, "fourth": null, "fourth_percent": 0, "nitrogen": 0}, "nominal_atomic_percent": {"Al": 28.04, "B": 7.01, "Ca": 6.19, "O": 58.76}, "method": "One cell of this glass, which learned potentials quenched from the melt and DFT then relaxed. One cell's values scatter about the glass's. Springs kept the hot anions from pairing. So fast a quench leaves more disorder than a real glass has, and the composition may really crystallise or unmix. VASP then calculated the cells in r²SCAN+rVV10 at one k-point, without spin. A cell counts as relaxed if no force is over 0.15 eV/Å. A learned potential proposes how the ions follow a strain or a field, and directions in which it slides are pinned. That can leave one cell's modulus a fifth too high. The moduli are Voigt's averages, an upper bound. Neighbours are counted within 1.32 times the cation's usual distance to its three nearest anions, and their means are over the cations. The mean bond length averages each kind of bond's median. The formation energy is from the elements' crystals and molecules, whose runs had their own cutoff and k-meshes, with no correction. The electrons' responses are plain r²SCAN's. The spectrum is of independent electrons on a finer mesh, with the empty bands raised by HSE06's shift. Tauc's line is fitted where α is 30,000 to 200,000 per cm, and no gap is given where it ends well below the cells' lowest transitions. The index is at 633 nm, from ε∞ in a finite field, with that spectrum's dispersion.", "check_against_measurements": {"summary": "Against measurements on dense films and bulk glasses of oxides and oxynitrides, this method's mean error, and its root-mean-square error in a change, were: density 1% low and 5% (45 cases); Young's modulus 18% low and 21% (29 cases); index 1% high and 3% (34 cases); dielectric constant κ 3% low and 37% (76 cases); Tauc gap 13% low and 23% (31 cases, and 1 with no value). Over amorphous materials of all sorts, they were 1% high and 2% for 50 bond lengths, and 1% high and 13% for 53 coordination numbers. No formation energy or thermal conductivity was compared.", "properties": {"density": {"bar": "met", "least_change_taken_as_resolved": "12%"}, "Young's modulus": {"bar": "missed, with an error in a change of 21% (23% among films), against a bar of 11% and 64% for predicting no change", "least_change_taken_as_resolved": "26%"}, "refractive index": {"bar": "missed, with an error in a change of 4.1% among films, against a bar of 3.5% and 19% for predicting no change", "least_change_taken_as_resolved": "7%"}, "dielectric constant κ": {"bar": "missed, with an error in a change of 37% (45% among films), against a bar of 15% and 90% for predicting no change", "least_change_taken_as_resolved": "45%"}, "Tauc gap": {"bar": "missed, with an error in a change of 23%, against a bar of 9% and 39% for predicting no change", "least_change_taken_as_resolved": "26%"}, "mean bond length": {"bar": "missed, with an error in a change of 2.7% among films, against a bar of 2% and 22% for predicting no change", "least_change_taken_as_resolved": "4%"}, "mean coordination number": {"bar": "missed, with an error in a change of 13% (15% among films), against a bar of 10% and 69% for predicting no change", "least_change_taken_as_resolved": "17%"}}}, "atoms_in_the_cell": {"Al": 27, "B": 7, "Ca": 6, "O": 57}, "density_g_per_cm3": 2.805, "youngs_modulus_gpa": 105.456, "mean_coordination": 4.5, "mean_bond_length_angstrom": 1.884, "formation_energy_ev_per_atom": -3.121, "static_dielectric_constant": 7.572, "refractive_index": 1.628, "tauc_gap_ev": 5.975, "bulk_modulus_gpa": 77.901, "shear_modulus_gpa": 41.375, "electronic_dielectric_constant": 2.611, "hse06_gap_between_levels_at_gamma_ev": 5.32, "failures": [], "structure_from_the_learned_potential": {"cubic_cell_side_angstrom": 10.504, "positions_angstrom": {"Al": [[9.534, 0.306, 9.224], [4.681, 5.183, 6.427], [6.527, 4.935, 0.093], [0.135, 1.532, 1.324], [0.184, 9.393, 3.194], [1.988, 9.982, 10.488], [3.369, 10.388, 5.364], [9.629, 4.102, 0.849], [7.292, 2.931, 1.793], [5.201, 4.409, 3.173], [9.413, 2.893, 7.917], [8.16, 8.147, 2.291], [5.145, 1.98, 6.62], [8.385, 0.873, 3.064], [6.943, 6.645, 7.905], [1.715, 4.958, 7.209], [3.938, 5.615, 0.587], [7.103, 9.134, 9.767], [5.277, 1.4, 3.602], [2.724, 3.134, 2.217], [8.301, 5.188, 3.093], [4.65, 0.398, 9.206], [5.795, 9.373, 6.895], [9.221, 5.072, 6.488], [4.069, 3.627, 8.872], [1.428, 4.237, 10.172], [7.66, 3.134, 5.098]], "B": [[0.707, 9.408, 5.855], [2.797, 10.292, 2.636], [2.851, 4.467, 4.6], [2.59, 7.41, 0.389], [0.527, 7.091, 6.841], [7.826, 2.498, 9.904], [6.847, 9.684, 4.536]], "Ca": [[2.974, 7.955, 7.932], [9.483, 7.118, 9.58], [2.016, 1.407, 7.759], [0.218, 3.234, 4.207], [0.928, 6.33, 2.385], [8.669, 7.585, 5.192]], "O": [[2.277, 3.976, 8.638], [8.742, 3.459, 9.493], [0.034, 4.093, 7.227], [4.158, 9.095, 6.286], [7.776, 9.596, 3.465], [7.739, 8.262, 0.658], [7.936, 4.732, 1.263], [1.57, 8.289, 0.198], [6.912, 3.94, 3.349], [5.733, 10.079, 10.211], [0.208, 5.439, 0.133], [8.084, 1.203, 9.723], [10.262, 9.274, 4.911], [0.759, 8.467, 6.889], [0.436, 2.941, 0.225], [4.235, 4.822, 4.67], [2.308, 4.486, 3.353], [3.233, 5.913, 7.001], [0.127, 6.378, 5.751], [6.737, 1.424, 2.528], [7.096, 9.055, 5.719], [9.965, 4.679, 2.598], [4.914, 4.82, 9.782], [6.696, 2.986, 0.081], [10.195, 1.342, 7.949], [8.981, 2.383, 1.656], [0.927, 6.465, 7.981], [8.613, 6.519, 7.293], [8.694, 4.733, 4.838], [9.92, 0.245, 2.428], [4.851, 3.611, 7.281], [6.109, 6.067, 6.519], [8.784, 9.273, 9.017], [1.355, 2.116, 2.514], [4.399, 2.836, 2.801], [7.282, 6.033, 9.495], [7.674, 6.796, 3.283], [3.61, 0.381, 3.606], [5.634, 0.534, 7.599], [2.809, 4.181, 0.774], [8.139, 3.425, 6.824], [3.592, 1.452, 6.094], [2.93, 6.821, 1.589], [8.763, 1.932, 4.417], [9.915, 7.976, 2.557], [1.905, 9.367, 3.109], [2.906, 0.117, 1.33], [2.08, 4.073, 5.63], [3.929, 1.971, 9.233], [1.652, 10.365, 5.866], [5.76, 10.435, 4.478], [5.334, 5.288, 1.656], [2.985, 10.093, 9.029], [0.418, 0.333, 10.419], [6.337, 8.313, 8.237], [3.335, 6.864, 9.885], [6.007, 2.383, 5.128]]}}, "structure_relaxed_by_dft": {"cubic_cell_side_angstrom": 10.503, "positions_angstrom": {"Al": [[9.531, 0.295, 9.209], [4.681, 5.179, 6.427], [6.53, 4.947, 0.09], [0.137, 1.527, 1.317], [0.179, 9.396, 3.196], [1.984, 9.98, 10.476], [3.366, 10.388, 5.363], [9.621, 4.096, 0.841], [7.282, 2.931, 1.79], [5.202, 4.411, 3.184], [9.415, 2.885, 7.918], [8.151, 8.144, 2.296], [5.145, 1.987, 6.619], [8.379, 0.876, 3.048], [6.949, 6.652, 7.9], [1.714, 4.951, 7.209], [3.943, 5.622, 0.594], [7.097, 9.115, 9.768], [5.274, 1.405, 3.61], [2.722, 3.131, 2.214], [8.295, 5.187, 3.087], [4.649, 0.4, 9.217], [5.794, 9.379, 6.892], [9.223, 5.067, 6.486], [4.07, 3.628, 8.885], [1.426, 4.233, 10.17], [7.657, 3.136, 5.098]], "B": [[0.704, 9.421, 5.86], [2.799, 10.291, 2.633], [2.846, 4.456, 4.607], [2.587, 7.413, 0.389], [0.532, 7.089, 6.84], [7.826, 2.506, 9.894], [6.856, 9.686, 4.547]], "Ca": [[2.988, 7.943, 7.93], [9.496, 7.11, 9.574], [2.023, 1.409, 7.758], [0.217, 3.211, 4.193], [0.924, 6.323, 2.407], [8.683, 7.579, 5.183]], "O": [[2.283, 3.978, 8.641], [8.752, 3.473, 9.496], [0.034, 4.095, 7.239], [4.156, 9.097, 6.283], [7.776, 9.595, 3.464], [7.735, 8.257, 0.665], [7.934, 4.734, 1.263], [1.561, 8.288, 0.182], [6.915, 3.936, 3.345], [5.737, 10.073, 10.212], [0.208, 5.432, 0.136], [8.087, 1.213, 9.689], [10.252, 9.294, 4.915], [0.771, 8.468, 6.886], [0.44, 2.935, 0.226], [4.234, 4.813, 4.678], [2.303, 4.478, 3.354], [3.226, 5.91, 6.984], [0.135, 6.371, 5.746], [6.726, 1.424, 2.524], [7.099, 9.033, 5.722], [9.96, 4.67, 2.596], [4.915, 4.825, 9.785], [6.694, 2.995, 0.075], [10.205, 1.335, 7.945], [8.972, 2.376, 1.641], [0.931, 6.462, 7.984], [8.62, 6.52, 7.288], [8.687, 4.73, 4.835], [9.916, 0.245, 2.418], [4.841, 3.612, 7.289], [6.106, 6.067, 6.523], [8.773, 9.263, 9.014], [1.361, 2.099, 2.509], [4.395, 2.84, 2.808], [7.28, 6.051, 9.494], [7.666, 6.794, 3.288], [3.625, 0.373, 3.602], [5.631, 0.542, 7.597], [2.807, 4.185, 0.775], [8.142, 3.418, 6.823], [3.595, 1.456, 6.089], [2.915, 6.812, 1.59], [8.753, 1.934, 4.404], [9.907, 7.971, 2.576], [1.899, 9.372, 3.118], [2.903, 0.108, 1.32], [2.07, 4.055, 5.635], [3.93, 1.973, 9.252], [1.651, 10.38, 5.869], [5.783, 10.462, 4.512], [5.336, 5.285, 1.663], [2.988, 10.091, 9.021], [0.412, 0.327, 10.412], [6.33, 8.314, 8.232], [3.357, 6.88, 9.888], [6.001, 2.404, 5.128]]}}, "run_times": ["melt and quench on the learned potential PET-MAD-S 1.6 (with VASP's single points, to correct its pressure), 6 runs (97 to 104 atoms): 6,217 to 15,962 s each on 4 vCPUs (AMD EPYC).", "r²SCAN+rVV10 relaxation in VASP, 6 runs (97 to 104 atoms): 236 to 1,252 s each on 16 vCPUs (AMD EPYC).", "r²SCAN response to a field in VASP, 4 runs (97 to 102 atoms): 1,057 to 1,436 s each on 16 vCPUs (AMD EPYC).", "r²SCAN+rVV10 force constants in VASP, 4 runs (97 to 102 atoms): 419 to 794 s each on 16 vCPUs (AMD EPYC, Intel Xeon).", "r²SCAN+rVV10 elastic constants in VASP, 5 runs (97 to 104 atoms): 838 to 1,171 s each on 16 vCPUs (AMD EPYC).", "HSE06 levels in VASP, 4 runs (97 to 102 atoms): 102 to 184 s each on 16 vCPUs (AMD EPYC).", "r²SCAN optical spectrum in VASP, 4 runs (97 to 102 atoms): 313 to 749 s each on 16 vCPUs (AMD EPYC, Intel Xeon).", "r²SCAN+rVV10 elastic constants in VASP, with no result: 692 s on 16 vCPUs (AMD EPYC)."]}